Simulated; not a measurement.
{"formula": "Sr6AsP3", "space_group": "P2_1/c", "property": "Bader charges", "method": {"name": "r²SCAN+rVV10, with Bader's analysis of the density", "program": "our DFT code", "known_error": "In our tests on over 100 crystals, our DFT code's and VASP's mean charges of an element differed by 0.01 e in the median, and by about 0.3 e at most, in perchlorates, where our DFT code's match a calculation with all the electrons."}, "notes": ["A Bader charge is not an oxidation state: in a salt it's usually smaller, and in an alloy it also counts how the atoms share the space.", "Our own script averages the atoms' charges, and gives any maximum of the density on a bond between two like atoms of a non-metal or metalloid to those atoms.", "The remaining notes are on the crystal's structure and ground state.", "The gap in r²SCAN+rVV10 is typically 20 to 30% too narrow, by our tests."], "structure": {"cell": {"a": 7.652, "b": 8.015, "c": 13.139, "beta": 123.58}, "sites": [["Sr", "4e", 0.0989, 0.0869, 0.2518], ["Sr", "4e", 0.292, 0.6891, 0.0975], ["Sr", "4e", 0.3856, 0.1765, 0.0541], ["As", "2a", 0, 0, 0], ["P", "2d", 0.5, 0, 0.5], ["P", "4e", 0.2889, 0.0697, 0.7706]], "relaxed_in": "r²SCAN+rVV10", "starting_structure": "a calculated one from the Alexandria database"}, "values": {"mean_charges_e": {"Sr": 1.4, "As": -2.08, "P": -2.1}, "mean_basin_volumes_Å3": {"Sr": 22.9, "As": 49.3, "P": 49.6}}, "ground_state": {"method": "r²SCAN+rVV10", "program": "our DFT code", "energy_above_hull_meV_per_atom": 64, "magnetic_order": "none"}, "run_times": {"this_property": ["Our DFT code, r²SCAN+rVV10 single point with Bader charges (20 atoms, 60 k-points): 19 s on 16 vCPUs (AMD EPYC)."]}}